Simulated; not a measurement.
{"formula": "BaGa4Sb2O12", "space_group": "I4/m", "property": "electronic permittivity and Born charges", "method": {"name": "HSE06 perturbation theory, with the ions held, on the structure from r²SCAN", "program": "dft", "known_error": "In our tests of HSE06 on 19 crystals without moments, the electronic permittivity was typically 2% from the measured one, and at worst 35% too low."}, "notes": ["The indices and the reflectance, at normal incidence, hold well below the gap and above the vibrations, and the polarisability is by Clausius and Mossotti's relation. A single permittivity is a mean over directions, and the single index and the reflectance follow from the mean electronic permittivity. The principal indices are listed lowest first, and the birefringence is their spread.", "Tensors have x along a and y in the plane of a and b, and a Born tensor is that of the atom at its site's listed position, with a row for each direction of the field. An element's sites are numbered in the structure's order.", "The structure's stability wasn't tested in HSE06.", "The values leave out spin–orbit coupling.", "The remaining notes are on the crystal's structure and ground state.", "The gap in r²SCAN is typically 20 to 30% too narrow, by our tests."], "values": {"electronic_permittivity": 3.54, "refractive_index": 1.88, "principal_refractive_indices": [1.862, 1.862, 1.921], "birefringence": 0.06, "reflectance_below_the_gap": 0.094, "electronic_polarisability_Å3_per_formula_unit": 25.1, "electronic_permittivity_tensor": [[3.47, 0, 0], [0, 3.47, 0], [0, 0, 3.69]], "born_charges_e": [{"site": "Ba", "mean": 2.87, "tensor": [[3.21, -0.06, 0], [0.06, 3.21, 0], [0, 0, 2.19]]}, {"site": "Ga", "mean": 3.24, "tensor": [[3.29, -0.38, -0.07], [-0.39, 2.86, -0.13], [0.1, 0.05, 3.57]]}, {"site": "Sb", "mean": 4.61, "tensor": [[4.11, 0.55, 0], [0.49, 4.61, 0], [0, 0, 5.12]]}, {"site": "O1", "mean": -2.1, "tensor": [[-2.14, 0.24, 0], [0.24, -1.99, 0], [0, 0, -2.16]]}, {"site": "O2", "mean": -2.1, "tensor": [[-1.26, -0.01, 0], [-0.05, -2.92, 0], [0, 0, -2.1]]}, {"site": "O3", "mean": -2.09, "tensor": [[-2.65, 0.05, 0.15], [-0.01, -1.36, -0.02], [0.09, -0.02, -2.26]]}, {"site": "O4", "mean": -2.08, "tensor": [[-1.98, 0.11, -0.1], [0.19, -1.97, -0.26], [-0.08, -0.26, -2.29]]}]}, "structure": {"cell": {"a": 10.071, "c": 9.047}, "sites": [["Ba", "4e", 0, 0, 0.2174], ["Ga", "16i", 0.1496, 0.3361, 0.1656], ["Sb", "8h", 0.166, 0.6511, 0], ["O", "8h", 0.1516, 0.197, 0], ["O", "8h", 0.1592, 0.4576, 0], ["O", "16i", 0.0411, 0.6695, 0.168], ["O", "16i", 0.1533, 0.2012, 0.3351]], "relaxed_in": "r²SCAN", "starting_structure": "a guess, made by putting other elements into another crystal's structure, and relaxing or resizing it with learned potentials"}, "ground_state": {"method": "r²SCAN", "program": "dft", "energy_above_hull_meV_per_atom": 0, "magnetic_order": "none"}, "run_times": {"this_property": ["HSE06 single point (38 atoms, 2×2×2 k-mesh): 27 s on 16 vCPUs (Intel Xeon).", "HSE06 DFPT permittivity and Born charges with their ground state (38 atoms, 2×2×2 k-mesh, further k-points of its own for the field's response): 4.3 min on 16 vCPUs (Intel Xeon).", "Together these used 76 vCPU-minutes."]}}